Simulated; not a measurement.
{"material": "amorphous Be₀.₇Ga₀.₃O₁.₁₅ on GaN", "family": "amorphous insulators on GaN and silicon carbide", "design": {"channel": "GaN", "host": "Be", "guest": "Ga", "share": 0.3, "nitrogen": 0}, "what": "one periodic stack of amorphous Be₀.₇Ga₀.₃O₁.₁₅ and GaN(0001), with two interfaces", "formula": "Be47Ga140H18N120O86", "method": "Quenched from the melt with the learned potential PET-MAD, and partly relaxed in r²SCAN with the channel's inner planes held. The barriers use this stack's line-up, HSE06 edges for the channel, and dielectric-dependent PBE0 edges for the vibrating glass. The channel is two mirrored halves, whose backs are capped with hydrogen and face each other across a gap.", "check_against_measurements": {"summary": "Barriers for holes were compared with 18 photoemission values from three groups, mostly of simple oxides on GaN. A change of insulator within one group's values was 0.63 eV off, against 1.03 eV for predicting no change, but among the metal oxides alone it was hardly better than predicting no change. Barriers for electrons failed the same check (1.6 eV off, no better than no change), and oxynitrides, the interface's own dipole and the other properties are unchecked.", "properties": {"barrier for holes": {"bar": "missed, with an error in a change of 0.63 eV, where 0.5 was allowed and predicting no change gives 1.03", "least_change_taken_as_resolved": "0.65 eV"}}, "failed": {"barrier for electrons": "an error in a change of 1.63 eV, against a bar of 0.50 and 1.60 for predicting no change"}}, "known_limit": "Against 12 measured cases on GaN and SiC, ten of this method's conduction edges were within about 0.8 eV, as often high as low. MgO's was about 3 eV too low, and that of an oxide of Al and Ti 1.5 eV too high. So a change in the barrier for electrons between insulators was no better than predicting none.", "caveats": ["By our own rule, a cell is partly crystallised if its cations' strongest Bragg peak is over half a perfect crystal's. Glassy ones have 0.15 to 0.4 of it, and some lie between.", "The hybrid's gaps of these glasses can miss those of real films by about 2 eV either way. Silica's is 9.9 eV against a measured 8.9 (Afanas'ev and Stesmans, 2000), and MgO's barriers on GaN are 2.3 eV for holes and 0.1 for electrons, against a measured 1.2 and 2.8 (Supardan and colleagues, 2019)."], "quench_ps": 14.7, "partly_crystallised": false, "strongest_bragg_peak_of_the_cations": 0.18, "barriers_ev": {"electrons": 1.478, "holes": 1.855}, "r2scan_gap_at_one_k_point_ev": 2.127, "largest_force_left_ev_angstrom": 0.111, "structure_from_learned_potential": {"lattice_angstrom": [[9.567, 5.524, 0.0], [-9.567, 5.524, 0.0], [0.0, 0.0, 44.908]], "sites_fractional": [["Ga", 0.0008, 0.5022, 0.6187], ["Ga", 0.168, 0.8351, 0.621], ["Ga", 0.0061, 0.0063, 0.6258], ["Ga", 0.1742, 0.3385, 0.6248], ["Ga", 0.3251, 0.6655, 0.6266], ["Ga", 0.3352, 0.1611, 0.627], ["Ga", 0.5023, 0.5128, 0.6213], ["Ga", 0.6708, 0.8356, 0.6258], ["Ga", 0.5048, 0.0029, 0.6226], ["Ga", 0.6694, 0.349, 0.6251], ["Ga", 0.8441, 0.6787, 0.6262], ["Ga", 0.8287, 0.1747, 0.626], ["N", 0.1689, 0.6703, 0.6078], ["N", 0.3368, 0.0013, 0.6091], ["N", 0.1736, 0.1715, 0.6117], ["N", 0.3328, 0.5065, 0.6093], ["N", 0.4998, 0.8298, 0.6117], ["N", 0.4964, 0.3368, 0.6123], ["N", 0.6756, 0.6725, 0.61], ["N", 0.8361, 0.008, 0.6127], ["N", 0.6661, 0.1777, 0.61], ["N", 0.8343, 0.5088, 0.6091], ["N", 0.0045, 0.8422, 0.6092], ["N", 0.0026, 0.3315, 0.6108], ["Ga", 0.1683, 0.6678, 0.5655], ["Ga", 0.3338, 0.0007, 0.5663], ["Ga", 0.1678, 0.167, 0.5677], ["Ga", 0.3325, 0.5011, 0.5664], ["Ga", 0.4995, 0.8315, 0.5676], ["Ga", 0.499, 0.3326, 0.5676], ["Ga", 0.6692, 0.6682, 0.5668], ["Ga", 0.8339, 0.0012, 0.568], ["Ga", 0.6669, 0.1685, 0.5668], ["Ga", 0.8322, 0.5014, 0.5663], ["Ga", 0.9998, 0.8341, 0.5665], ["Ga", 0.0002, 0.3315, 0.5669], ["N", 0.0, 0.5, 0.5527], ["N", 0.1667, 0.8333, 0.5527], ["N", 0.0, 0.0, 0.5527], ["N", 0.1667, 0.3333, 0.5527], ["N", 0.3333, 0.6667, 0.5527], ["N", 0.3333, 0.1667, 0.5527], ["N", 0.5, 0.5, 0.5527], ["N", 0.6667, 0.8333, 0.5527], ["N", 0.5, 0.0, 0.5527], ["N", 0.6667, 0.3333, 0.5527], ["N", 0.8333, 0.6667, 0.5527], ["N", 0.8333, 0.1667, 0.5527], ["Ga", 0.0, 0.5, 0.5091], ["Ga", 0.1667, 0.8333, 0.5091], ["Ga", 0.0, 0.0, 0.5091], ["Ga", 0.1667, 0.3333, 0.5091], ["Ga", 0.3333, 0.6667, 0.5091], ["Ga", 0.3333, 0.1667, 0.5091], ["Ga", 0.5, 0.5, 0.5091], ["Ga", 0.6667, 0.8333, 0.5091], ["Ga", 0.5, 0.0, 0.5091], ["Ga", 0.6667, 0.3333, 0.5091], ["Ga", 0.8333, 0.6667, 0.5091], ["Ga", 0.8333, 0.1667, 0.5091], ["N", 0.1667, 0.6667, 0.4949], ["N", 0.3333, 1.0, 0.4949], ["N", 0.1667, 0.1667, 0.4949], ["N", 0.3333, 0.5, 0.4949], ["N", 0.5, 0.8333, 0.4949], ["N", 0.5, 0.3333, 0.4949], ["N", 0.6667, 0.6667, 0.4949], ["N", 0.8333, 1.0, 0.4949], ["N", 0.6667, 0.1667, 0.4949], ["N", 0.8333, 0.5, 0.4949], ["N", 0.0, 0.8333, 0.4949], ["N", 1.0, 0.3333, 0.4949], ["Ga", 0.1667, 0.6667, 0.4513], ["Ga", 0.3333, 1.0, 0.4513], ["Ga", 0.1667, 0.1667, 0.4513], ["Ga", 0.3333, 0.5, 0.4513], ["Ga", 0.5, 0.8333, 0.4513], ["Ga", 0.5, 0.3333, 0.4513], ["Ga", 0.6667, 0.6667, 0.4513], ["Ga", 0.8333, 1.0, 0.4513], ["Ga", 0.6667, 0.1667, 0.4513], ["Ga", 0.8333, 0.5, 0.4513], ["Ga", 0.0, 0.8333, 0.4513], ["Ga", 1.0, 0.3333, 0.4513], ["N", 0.0, 0.5, 0.437], ["N", 0.1667, 0.8333, 0.437], ["N", 0.0, 0.0, 0.437], ["N", 0.1667, 0.3333, 0.437], ["N", 0.3333, 0.6667, 0.437], ["N", 0.3333, 0.1667, 0.437], ["N", 0.5, 0.5, 0.437], ["N", 0.6667, 0.8333, 0.437], ["N", 0.5, 0.0, 0.437], ["N", 0.6667, 0.3333, 0.437], ["N", 0.8333, 0.6667, 0.437], ["N", 0.8333, 0.1667, 0.437], ["Ga", 0.0, 0.5, 0.3934], ["Ga", 0.1667, 0.8333, 0.3934], ["Ga", 0.0, 0.0, 0.3934], ["Ga", 0.1667, 0.3333, 0.3934], ["Ga", 0.3333, 0.6667, 0.3934], ["Ga", 0.3333, 0.1667, 0.3934], ["Ga", 0.5, 0.5, 0.3934], ["Ga", 0.6667, 0.8333, 0.3934], ["Ga", 0.5, 0.0, 0.3934], ["Ga", 0.6667, 0.3333, 0.3934], ["Ga", 0.8333, 0.6667, 0.3934], ["Ga", 0.8333, 0.1667, 0.3934], ["N", 0.1667, 0.6667, 0.3792], ["N", 0.3333, 1.0, 0.3792], ["N", 0.1667, 0.1667, 0.3792], ["N", 0.3333, 0.5, 0.3792], ["N", 0.5, 0.8333, 0.3792], ["N", 0.5, 0.3333, 0.3792], ["N", 0.6667, 0.6667, 0.3792], ["N", 0.8333, 1.0, 0.3792], ["N", 0.6667, 0.1667, 0.3792], ["N", 0.8333, 0.5, 0.3792], ["N", 0.0, 0.8333, 0.3792], ["N", 1.0, 0.3333, 0.3792], ["H", 0.3333, 1.0, 0.3565], ["H", 0.1667, 0.1667, 0.3565], ["H", 0.3333, 0.5, 0.3565], ["H", 0.5, 0.8333, 0.3565], ["H", 0.6667, 0.6667, 0.3565], ["H", 0.6667, 0.1667, 0.3565], ["H", 0.8333, 0.5, 0.3565], ["H", 0.0, 0.8333, 0.3565], ["H", 1.0, 0.3333, 0.3565], ["Ga", 0.9935, 0.4879, 0.9996], ["Ga", 0.1689, 0.8344, 0.9978], ["Ga", 0.9977, 0.9969, 0.002], ["Ga", 0.1687, 0.3314, 0.0016], ["Ga", 0.3209, 0.6546, 0.9971], ["Ga", 0.3374, 0.1658, 0.0027], ["Ga", 0.4998, 0.5021, 0.9995], ["Ga", 0.6685, 0.8275, 0.9985], ["Ga", 0.4976, 0.9952, 0.0015], ["Ga", 0.6625, 0.3285, 0.999], ["Ga", 0.8317, 0.6625, 0.9996], ["Ga", 0.8277, 0.1566, 0.0014], ["N", 0.1601, 0.6627, 0.0128], ["N", 0.3327, 0.9968, 0.0156], ["N", 0.1679, 0.1623, 0.0152], ["N", 0.3336, 0.4995, 0.0151], ["N", 0.4959, 0.8235, 0.0119], ["N", 0.5022, 0.3361, 0.0139], ["N", 0.6672, 0.6639, 0.0148], ["N", 0.8296, 0.9934, 0.0154], ["N", 0.6644, 0.1646, 0.0149], ["N", 0.8301, 0.4938, 0.0133], ["N", 0.0008, 0.8298, 0.0132], ["N", 0.9981, 0.3231, 0.0154], ["Ga", 0.1664, 0.6664, 0.0567], ["Ga", 0.3329, 0.9989, 0.0583], ["Ga", 0.1668, 0.1664, 0.0583], ["Ga", 0.334, 0.5008, 0.0578], ["Ga", 0.4994, 0.8307, 0.0566], ["Ga", 0.5011, 0.3348, 0.0578], ["Ga", 0.6668, 0.6667, 0.0576], ["Ga", 0.8324, 0.999, 0.0583], ["Ga", 0.6665, 0.167, 0.058], ["Ga", 0.8331, 0.4993, 0.0572], ["Ga", 0.0007, 0.8325, 0.0573], ["Ga", 1.0, 0.3321, 0.0582], ["N", 0.0, 0.5, 0.0721], ["N", 0.1667, 0.8333, 0.0721], ["N", 0.0, 0.0, 0.0721], ["N", 0.1667, 0.3333, 0.0721], ["N", 0.3333, 0.6667, 0.0721], ["N", 0.3333, 0.1667, 0.0721], ["N", 0.5, 0.5, 0.0721], ["N", 0.6667, 0.8333, 0.0721], ["N", 0.5, 0.0, 0.0721], ["N", 0.6667, 0.3333, 0.0721], ["N", 0.8333, 0.6667, 0.0721], ["N", 0.8333, 0.1667, 0.0721], ["Ga", 0.0, 0.5, 0.1157], ["Ga", 0.1667, 0.8333, 0.1157], ["Ga", 0.0, 0.0, 0.1157], ["Ga", 0.1667, 0.3333, 0.1157], ["Ga", 0.3333, 0.6667, 0.1157], ["Ga", 0.3333, 0.1667, 0.1157], ["Ga", 0.5, 0.5, 0.1157], ["Ga", 0.6667, 0.8333, 0.1157], ["Ga", 0.5, 0.0, 0.1157], ["Ga", 0.6667, 0.3333, 0.1157], ["Ga", 0.8333, 0.6667, 0.1157], ["Ga", 0.8333, 0.1667, 0.1157], ["N", 0.1667, 0.6667, 0.1299], ["N", 0.3333, 1.0, 0.1299], ["N", 0.1667, 0.1667, 0.1299], ["N", 0.3333, 0.5, 0.1299], ["N", 0.5, 0.8333, 0.1299], ["N", 0.5, 0.3333, 0.1299], ["N", 0.6667, 0.6667, 0.1299], ["N", 0.8333, 1.0, 0.1299], ["N", 0.6667, 0.1667, 0.1299], ["N", 0.8333, 0.5, 0.1299], ["N", 0.0, 0.8333, 0.1299], ["N", 1.0, 0.3333, 0.1299], ["Ga", 0.1667, 0.6667, 0.1735], ["Ga", 0.3333, 1.0, 0.1735], ["Ga", 0.1667, 0.1667, 0.1735], ["Ga", 0.3333, 0.5, 0.1735], ["Ga", 0.5, 0.8333, 0.1735], ["Ga", 0.5, 0.3333, 0.1735], ["Ga", 0.6667, 0.6667, 0.1735], ["Ga", 0.8333, 1.0, 0.1735], ["Ga", 0.6667, 0.1667, 0.1735], ["Ga", 0.8333, 0.5, 0.1735], ["Ga", 0.0, 0.8333, 0.1735], ["Ga", 1.0, 0.3333, 0.1735], ["N", 0.0, 0.5, 0.1878], ["N", 0.1667, 0.8333, 0.1878], ["N", 0.0, 0.0, 0.1878], ["N", 0.1667, 0.3333, 0.1878], ["N", 0.3333, 0.6667, 0.1878], ["N", 0.3333, 0.1667, 0.1878], ["N", 0.5, 0.5, 0.1878], ["N", 0.6667, 0.8333, 0.1878], ["N", 0.5, 0.0, 0.1878], ["N", 0.6667, 0.3333, 0.1878], ["N", 0.8333, 0.6667, 0.1878], ["N", 0.8333, 0.1667, 0.1878], ["Ga", 0.0, 0.5, 0.2313], ["Ga", 0.1667, 0.8333, 0.2313], ["Ga", 0.0, 0.0, 0.2313], ["Ga", 0.1667, 0.3333, 0.2313], ["Ga", 0.3333, 0.6667, 0.2313], ["Ga", 0.3333, 0.1667, 0.2313], ["Ga", 0.5, 0.5, 0.2313], ["Ga", 0.6667, 0.8333, 0.2313], ["Ga", 0.5, 0.0, 0.2313], ["Ga", 0.6667, 0.3333, 0.2313], ["Ga", 0.8333, 0.6667, 0.2313], ["Ga", 0.8333, 0.1667, 0.2313], ["N", 0.1667, 0.6667, 0.2456], ["N", 0.3333, 1.0, 0.2456], ["N", 0.1667, 0.1667, 0.2456], ["N", 0.3333, 0.5, 0.2456], ["N", 0.5, 0.8333, 0.2456], ["N", 0.5, 0.3333, 0.2456], ["N", 0.6667, 0.6667, 0.2456], ["N", 0.8333, 1.0, 0.2456], ["N", 0.6667, 0.1667, 0.2456], ["N", 0.8333, 0.5, 0.2456], ["N", 0.0, 0.8333, 0.2456], ["N", 1.0, 0.3333, 0.2456], ["H", 0.3333, 1.0, 0.2683], ["H", 0.1667, 0.1667, 0.2683], ["H", 0.3333, 0.5, 0.2683], ["H", 0.5, 0.8333, 0.2683], ["H", 0.6667, 0.6667, 0.2683], ["H", 0.6667, 0.1667, 0.2683], ["H", 0.8333, 0.5, 0.2683], ["H", 0.0, 0.8333, 0.2683], ["H", 1.0, 0.3333, 0.2683], ["O", 0.2167, 0.3679, 0.6661], ["O", 0.8938, 0.7395, 0.6661], ["O", 0.9352, 0.9341, 0.8083], ["O", 0.7556, 0.5063, 0.8687], ["Ga", 0.6109, 0.6564, 0.8464], ["Be", 0.5906, 0.4883, 0.6816], ["O", 0.8104, 0.0345, 0.7599], ["O", 0.0993, 0.2839, 0.7591], ["O", 0.2139, 0.8388, 0.7568], ["O", 0.656, 0.6187, 0.9127], ["Ga", 0.9759, 0.0997, 0.7825], ["O", 0.4939, 0.3431, 0.9123], ["O", 0.5851, 0.2105, 0.8623], ["O", 0.157, 0.9168, 0.8261], ["O", 0.351, 0.1654, 0.9607], ["O", 0.68, 0.2258, 0.7617], ["O", 0.4766, 0.6733, 0.8229], ["Ga", 0.3268, 0.7826, 0.7748], ["Ga", 0.8547, 0.4743, 0.6836], ["Be", 0.3043, 0.6253, 0.8308], ["O", 0.0133, 0.5379, 0.7575], ["Be", 0.3478, 0.1906, 0.8999], ["O", 0.3411, 0.1076, 0.6664], ["O", 0.9298, 0.7062, 0.9048], ["Ga", 0.1727, 0.1629, 0.9475], ["O", 0.3064, 0.1061, 0.7338], ["Be", 0.4091, 0.2891, 0.7928], ["Be", 0.3418, 0.9594, 0.6737], ["Be", 0.9729, 0.9016, 0.7333], ["Be", 0.9197, 0.6592, 0.9377], ["O", 0.3333, 0.2115, 0.8644], ["O", 0.5797, 0.6513, 0.7541], ["Ga", 0.225, 0.4381, 0.7794], ["O", 0.351, 0.9225, 0.7071], ["O", 0.447, 0.3717, 0.6974], ["Be", 0.1661, 0.7692, 0.9353], ["Be", 0.9546, 0.3616, 0.89], ["Be", 0.5665, 0.6932, 0.6841], ["Ga", 0.8662, 0.9536, 0.8758], ["Ga", 0.8736, 0.7579, 0.795], ["Be", 0.613, 0.0094, 0.9447], ["O", 0.7717, 0.7657, 0.866], ["O", 0.7901, 0.0606, 0.8627], ["O", 0.3627, 0.49, 0.9144], ["O", 0.2567, 0.5847, 0.9586], ["O", 0.7845, 0.2001, 0.6647], ["O", 0.8253, 0.4264, 0.8055], ["O", 0.689, 0.0405, 0.7092], ["O", 0.6945, 0.6402, 0.8088], ["O", 0.3326, 0.6206, 0.762], ["Ga", 0.4211, 0.1966, 0.7026], ["Be", 0.0905, 0.5198, 0.9432], ["Be", 0.0507, 0.9658, 0.8321], ["O", 0.4121, 0.019, 0.8103], ["O", 0.0223, 0.6137, 0.7055], ["Be", 0.0116, 0.4784, 0.7253], ["O", 0.6483, 0.3, 0.9564], ["O", 0.0414, 0.6362, 0.9475], ["Ga", 0.2338, 0.4806, 0.8893], ["Ga", 0.7006, 0.5991, 0.7389], ["Ga", 0.5078, 0.0521, 0.8879], ["Ga", 0.5023, 0.9034, 0.7155], ["O", 0.8196, 0.2539, 0.9048], ["O", 0.1976, 0.7727, 0.9018], ["O", 0.1728, 0.8262, 0.6629], ["O", 0.7661, 0.1035, 0.9606], ["Be", 0.2129, 0.1035, 0.7592], ["Be", 0.8432, 0.2104, 0.6969], ["O", 0.2763, 0.7511, 0.8149], ["Be", 0.3679, 0.895, 0.8312], ["O", 0.4936, 0.4688, 0.8552], ["O", 0.0813, 0.8739, 0.714], ["Ga", 0.8849, 0.4883, 0.8449], ["O", 0.6859, 0.8153, 0.6658], ["O", 0.6762, 0.6317, 0.7], ["O", 0.4848, 0.996, 0.9606], ["O", 0.4024, 0.9038, 0.8637], ["O", 0.198, 0.1573, 0.9089], ["Be", 0.0522, 0.7176, 0.8864], ["O", 0.9987, 0.0304, 0.9614], ["Be", 0.3654, 0.4134, 0.6766], ["Be", 0.2482, 0.9426, 0.7281], ["Be", 0.5075, 0.4979, 0.9217], ["O", 0.8089, 0.6546, 0.9591], ["O", 0.044, 0.0293, 0.8614], ["Be", 0.1894, 0.4825, 0.6814], ["O", 0.2163, 0.8883, 0.9577], ["O", 0.4937, 0.5462, 0.6622], ["O", 0.5004, 0.9954, 0.6633], ["Be", 0.8456, 0.976, 0.9456], ["Be", 0.8104, 0.017, 0.7246], ["O", 0.1229, 0.4393, 0.7124], ["O", 0.5029, 0.5386, 0.959], ["Be", 0.1051, 0.7555, 0.8245], ["O", 0.2548, 0.63, 0.6662], ["Be", 0.9464, 0.5364, 0.7871], ["O", 0.6912, 0.439, 0.6644], ["O", 0.9552, 0.1648, 0.7067], ["O", 0.9592, 0.3724, 0.8553], ["O", 0.081, 0.4581, 0.9095], ["Be", 0.359, 0.0181, 0.9485], ["O", 0.1848, 0.4774, 0.8159], ["O", 0.041, 0.0082, 0.6665], ["O", 0.4839, 0.7281, 0.7086], ["O", 0.2738, 0.1467, 0.7911], ["O", 0.863, 0.9113, 0.7104], ["Ga", 0.5745, 0.1761, 0.8218], ["Be", 0.461, 0.6664, 0.74], ["Be", 0.2962, 0.7639, 0.8793], ["O", 0.6969, 0.4386, 0.7474], ["O", 0.5542, 0.3096, 0.801], ["Be", 0.7808, 0.6518, 0.8907], ["Be", 0.1269, 0.6621, 0.674], ["Be", 0.072, 0.3432, 0.8352], ["Ga", 0.67, 0.0646, 0.773], ["O", 0.9939, 0.6881, 0.7983], ["Be", 0.0507, 0.8613, 0.6778], ["O", 0.881, 0.7414, 0.7519], ["Ga", 0.5742, 0.3701, 0.8738], ["Be", 0.7727, 0.0889, 0.8975], ["Be", 0.2781, 0.03, 0.8086], ["O", 0.7122, 0.8335, 0.958], ["O", 0.6154, 0.0079, 0.9106], ["O", 0.8523, 0.349, 0.7132], ["O", 0.9614, 0.3982, 0.9625], ["O", 0.0544, 0.0275, 0.7551], ["Be", 0.5011, 0.2489, 0.9389], ["Be", 0.1667, 0.1633, 0.8751], ["O", 0.1881, 0.329, 0.8617], ["O", 0.6911, 0.1048, 0.8135], ["Be", 0.7929, 0.7817, 0.684], ["O", 0.9992, 0.5187, 0.6585], ["O", 0.8581, 0.0181, 0.9127], ["O", 0.294, 0.635, 0.8658], ["Be", 0.0694, 0.2931, 0.726], ["O", 0.3828, 0.413, 0.7867], ["Be", 0.9708, 0.0429, 0.6914], ["Be", 0.6296, 0.1161, 0.6816], ["Be", 0.6961, 0.2968, 0.7308], ["Ga", 0.0399, 0.7104, 0.7415], ["Ga", 0.5224, 0.5937, 0.792], ["Be", 0.3277, 0.4918, 0.9486], ["Be", 0.6905, 0.3586, 0.7801], ["Be", 0.8257, 0.1358, 0.8327], ["O", 0.9722, 0.1994, 0.816], ["Ga", 0.7996, 0.2779, 0.9439], ["O", 0.2166, 0.3338, 0.962], ["O", 0.0364, 0.6665, 0.8534], ["O", 0.4115, 0.0964, 0.9154], ["O", 0.5057, 0.9024, 0.7587], ["Be", 0.3395, 0.3496, 0.8564], ["O", 0.5926, 0.2109, 0.7035], ["Be", 0.6845, 0.6783, 0.9459]]}, "structure_after_r2scan": {"lattice_angstrom": [[9.567, 5.524, 0.0], [-9.567, 5.524, 0.0], [0.0, 0.0, 44.908]], "sites_fractional": [["Ga", 0.0008, 0.503, 0.6193], ["Ga", 0.168, 0.8355, 0.6213], ["Ga", 0.0056, 0.0063, 0.6259], ["Ga", 0.1742, 0.3386, 0.625], ["Ga", 0.3253, 0.6658, 0.6264], ["Ga", 0.3357, 0.1609, 0.6273], ["Ga", 0.5022, 0.5123, 0.6217], ["Ga", 0.6703, 0.8352, 0.626], ["Ga", 0.5051, 0.0031, 0.6231], ["Ga", 0.6693, 0.3488, 0.6258], ["Ga", 0.8427, 0.6772, 0.6265], ["Ga", 0.8286, 0.1742, 0.6258], ["N", 0.1688, 0.6708, 0.6079], ["N", 0.3369, 0.0014, 0.6093], ["N", 0.1736, 0.1714, 0.6119], ["N", 0.3328, 0.5064, 0.6094], ["N", 0.5001, 0.8303, 0.6118], ["N", 0.4966, 0.3367, 0.6124], ["N", 0.6753, 0.6723, 0.6102], ["N", 0.8357, 0.0075, 0.6126], ["N", 0.6662, 0.178, 0.6102], ["N", 0.8338, 0.508, 0.6093], ["N", 0.0034, 0.8412, 0.6097], ["N", 0.0031, 0.3327, 0.6111], ["Ga", 0.1684, 0.668, 0.5656], ["Ga", 0.334, 0.0007, 0.5665], ["Ga", 0.168, 0.1671, 0.5678], ["Ga", 0.3325, 0.5012, 0.5665], ["Ga", 0.4996, 0.8317, 0.5677], ["Ga", 0.4991, 0.3326, 0.5678], ["Ga", 0.6691, 0.6681, 0.567], ["Ga", 0.8337, 0.001, 0.568], ["Ga", 0.6667, 0.1686, 0.567], ["Ga", 0.8321, 0.5013, 0.5664], ["Ga", 0.9996, 0.8339, 0.5667], ["Ga", 0.0004, 0.3319, 0.567], ["N", 0.0, 0.5, 0.5527], ["N", 0.1667, 0.8333, 0.5527], ["N", 0.0, 0.0, 0.5527], ["N", 0.1667, 0.3333, 0.5527], ["N", 0.3333, 0.6667, 0.5527], ["N", 0.3333, 0.1667, 0.5527], ["N", 0.5, 0.5, 0.5527], ["N", 0.6667, 0.8333, 0.5527], ["N", 0.5, 0.0, 0.5527], ["N", 0.6667, 0.3333, 0.5527], ["N", 0.8333, 0.6667, 0.5527], ["N", 0.8333, 0.1667, 0.5527], ["Ga", 0.0, 0.5, 0.5091], ["Ga", 0.1667, 0.8333, 0.5091], ["Ga", 0.0, 0.0, 0.5091], ["Ga", 0.1667, 0.3333, 0.5091], ["Ga", 0.3333, 0.6667, 0.5091], ["Ga", 0.3333, 0.1667, 0.5091], ["Ga", 0.5, 0.5, 0.5091], ["Ga", 0.6667, 0.8333, 0.5091], ["Ga", 0.5, 0.0, 0.5091], ["Ga", 0.6667, 0.3333, 0.5091], ["Ga", 0.8333, 0.6667, 0.5091], ["Ga", 0.8333, 0.1667, 0.5091], ["N", 0.1667, 0.6667, 0.4949], ["N", 0.3333, 1.0, 0.4949], ["N", 0.1667, 0.1667, 0.4949], ["N", 0.3333, 0.5, 0.4949], ["N", 0.5, 0.8333, 0.4949], ["N", 0.5, 0.3333, 0.4949], ["N", 0.6667, 0.6667, 0.4949], ["N", 0.8333, 1.0, 0.4949], ["N", 0.6667, 0.1667, 0.4949], ["N", 0.8333, 0.5, 0.4949], ["N", 0.0, 0.8333, 0.4949], ["N", 1.0, 0.3333, 0.4949], ["Ga", 0.1667, 0.6667, 0.4513], ["Ga", 0.3333, 1.0, 0.4513], ["Ga", 0.1667, 0.1667, 0.4513], ["Ga", 0.3333, 0.5, 0.4513], ["Ga", 0.5, 0.8333, 0.4513], ["Ga", 0.5, 0.3333, 0.4513], ["Ga", 0.6667, 0.6667, 0.4513], ["Ga", 0.8333, 1.0, 0.4513], ["Ga", 0.6667, 0.1667, 0.4513], ["Ga", 0.8333, 0.5, 0.4513], ["Ga", 0.0, 0.8333, 0.4513], ["Ga", 1.0, 0.3333, 0.4513], ["N", 0.0, 0.5, 0.437], ["N", 0.1667, 0.8333, 0.437], ["N", 0.0, 0.0, 0.437], ["N", 0.1667, 0.3333, 0.437], ["N", 0.3333, 0.6667, 0.437], ["N", 0.3333, 0.1667, 0.437], ["N", 0.5, 0.5, 0.437], ["N", 0.6667, 0.8333, 0.437], ["N", 0.5, 0.0, 0.437], ["N", 0.6667, 0.3333, 0.437], ["N", 0.8333, 0.6667, 0.437], ["N", 0.8333, 0.1667, 0.437], ["Ga", 0.0, 0.5, 0.3934], ["Ga", 0.1667, 0.8333, 0.3934], ["Ga", 0.0, 0.0, 0.3934], ["Ga", 0.1667, 0.3333, 0.3934], ["Ga", 0.3333, 0.6667, 0.3934], ["Ga", 0.3333, 0.1667, 0.3934], ["Ga", 0.5, 0.5, 0.3934], ["Ga", 0.6667, 0.8333, 0.3934], ["Ga", 0.5, 0.0, 0.3934], ["Ga", 0.6667, 0.3333, 0.3934], ["Ga", 0.8333, 0.6667, 0.3934], ["Ga", 0.8333, 0.1667, 0.3934], ["N", 0.1667, 0.6667, 0.3792], ["N", 0.3333, 1.0, 0.3792], ["N", 0.1667, 0.1667, 0.3792], ["N", 0.3333, 0.5, 0.3792], ["N", 0.5, 0.8333, 0.3792], ["N", 0.5, 0.3333, 0.3792], ["N", 0.6667, 0.6667, 0.3792], ["N", 0.8333, 1.0, 0.3792], ["N", 0.6667, 0.1667, 0.3792], ["N", 0.8333, 0.5, 0.3792], ["N", 0.0, 0.8333, 0.3792], ["N", 1.0, 0.3333, 0.3792], ["H", 0.3333, 1.0, 0.3565], ["H", 0.1667, 0.1667, 0.3565], ["H", 0.3333, 0.5, 0.3565], ["H", 0.5, 0.8333, 0.3565], ["H", 0.6667, 0.6667, 0.3565], ["H", 0.6667, 0.1667, 0.3565], ["H", 0.8333, 0.5, 0.3565], ["H", 0.0, 0.8333, 0.3565], ["H", 1.0, 0.3333, 0.3565], ["Ga", 0.9934, 0.4886, 0.9998], ["Ga", 0.1679, 0.8342, 0.9978], ["Ga", 0.9967, 0.9967, 0.0019], ["Ga", 0.1676, 0.3312, 0.0018], ["Ga", 0.3204, 0.6548, 0.9973], ["Ga", 0.3367, 0.1656, 0.0028], ["Ga", 0.499, 0.5022, 0.9997], ["Ga", 0.6688, 0.8277, 0.9985], ["Ga", 0.4966, 0.9951, 0.0016], ["Ga", 0.6616, 0.3283, 0.9992], ["Ga", 0.8308, 0.6617, 0.9998], ["Ga", 0.8262, 0.1571, 0.0014], ["N", 0.1596, 0.663, 0.0129], ["N", 0.3317, 0.9965, 0.0156], ["N", 0.1672, 0.1621, 0.015], ["N", 0.3326, 0.4992, 0.0152], ["N", 0.4959, 0.8237, 0.0118], ["N", 0.5014, 0.336, 0.014], ["N", 0.6668, 0.664, 0.0149], ["N", 0.8294, 0.9942, 0.0153], ["N", 0.663, 0.1645, 0.0151], ["N", 0.8295, 0.4934, 0.0135], ["N", 0.9998, 0.8298, 0.0132], ["N", 0.9972, 0.323, 0.0154], ["Ga", 0.1663, 0.6666, 0.0568], ["Ga", 0.3327, 0.9989, 0.0583], ["Ga", 0.1667, 0.1664, 0.0582], ["Ga", 0.3338, 0.5008, 0.0579], ["Ga", 0.4993, 0.8307, 0.0565], ["Ga", 0.5011, 0.3349, 0.0577], ["Ga", 0.6667, 0.6667, 0.0577], ["Ga", 0.8323, 0.9991, 0.0582], ["Ga", 0.6662, 0.1669, 0.0581], ["Ga", 0.8328, 0.4991, 0.0573], ["Ga", 0.0005, 0.8324, 0.0572], ["Ga", 0.9998, 0.3319, 0.0582], ["N", 0.0, 0.5, 0.0721], ["N", 0.1667, 0.8333, 0.0721], ["N", 0.0, 0.0, 0.0721], ["N", 0.1667, 0.3333, 0.0721], ["N", 0.3333, 0.6667, 0.0721], ["N", 0.3333, 0.1667, 0.0721], ["N", 0.5, 0.5, 0.0721], ["N", 0.6667, 0.8333, 0.0721], ["N", 0.5, 0.0, 0.0721], ["N", 0.6667, 0.3333, 0.0721], ["N", 0.8333, 0.6667, 0.0721], ["N", 0.8333, 0.1667, 0.0721], ["Ga", 0.0, 0.5, 0.1157], ["Ga", 0.1667, 0.8333, 0.1157], ["Ga", 0.0, 0.0, 0.1157], ["Ga", 0.1667, 0.3333, 0.1157], ["Ga", 0.3333, 0.6667, 0.1157], ["Ga", 0.3333, 0.1667, 0.1157], ["Ga", 0.5, 0.5, 0.1157], ["Ga", 0.6667, 0.8333, 0.1157], ["Ga", 0.5, 0.0, 0.1157], ["Ga", 0.6667, 0.3333, 0.1157], ["Ga", 0.8333, 0.6667, 0.1157], ["Ga", 0.8333, 0.1667, 0.1157], ["N", 0.1667, 0.6667, 0.1299], ["N", 0.3333, 1.0, 0.1299], ["N", 0.1667, 0.1667, 0.1299], ["N", 0.3333, 0.5, 0.1299], ["N", 0.5, 0.8333, 0.1299], ["N", 0.5, 0.3333, 0.1299], ["N", 0.6667, 0.6667, 0.1299], ["N", 0.8333, 1.0, 0.1299], ["N", 0.6667, 0.1667, 0.1299], ["N", 0.8333, 0.5, 0.1299], ["N", 0.0, 0.8333, 0.1299], ["N", 1.0, 0.3333, 0.1299], ["Ga", 0.1667, 0.6667, 0.1735], ["Ga", 0.3333, 1.0, 0.1735], ["Ga", 0.1667, 0.1667, 0.1735], ["Ga", 0.3333, 0.5, 0.1735], ["Ga", 0.5, 0.8333, 0.1735], ["Ga", 0.5, 0.3333, 0.1735], ["Ga", 0.6667, 0.6667, 0.1735], ["Ga", 0.8333, 1.0, 0.1735], ["Ga", 0.6667, 0.1667, 0.1735], ["Ga", 0.8333, 0.5, 0.1735], ["Ga", 0.0, 0.8333, 0.1735], ["Ga", 1.0, 0.3333, 0.1735], ["N", 0.0, 0.5, 0.1878], ["N", 0.1667, 0.8333, 0.1878], ["N", 0.0, 0.0, 0.1878], ["N", 0.1667, 0.3333, 0.1878], ["N", 0.3333, 0.6667, 0.1878], ["N", 0.3333, 0.1667, 0.1878], ["N", 0.5, 0.5, 0.1878], ["N", 0.6667, 0.8333, 0.1878], ["N", 0.5, 0.0, 0.1878], ["N", 0.6667, 0.3333, 0.1878], ["N", 0.8333, 0.6667, 0.1878], ["N", 0.8333, 0.1667, 0.1878], ["Ga", 0.0, 0.5, 0.2313], ["Ga", 0.1667, 0.8333, 0.2313], ["Ga", 0.0, 0.0, 0.2313], ["Ga", 0.1667, 0.3333, 0.2313], ["Ga", 0.3333, 0.6667, 0.2313], ["Ga", 0.3333, 0.1667, 0.2313], ["Ga", 0.5, 0.5, 0.2313], ["Ga", 0.6667, 0.8333, 0.2313], ["Ga", 0.5, 0.0, 0.2313], ["Ga", 0.6667, 0.3333, 0.2313], ["Ga", 0.8333, 0.6667, 0.2313], ["Ga", 0.8333, 0.1667, 0.2313], ["N", 0.1667, 0.6667, 0.2456], ["N", 0.3333, 1.0, 0.2456], ["N", 0.1667, 0.1667, 0.2456], ["N", 0.3333, 0.5, 0.2456], ["N", 0.5, 0.8333, 0.2456], ["N", 0.5, 0.3333, 0.2456], ["N", 0.6667, 0.6667, 0.2456], ["N", 0.8333, 1.0, 0.2456], ["N", 0.6667, 0.1667, 0.2456], ["N", 0.8333, 0.5, 0.2456], ["N", 0.0, 0.8333, 0.2456], ["N", 1.0, 0.3333, 0.2456], ["H", 0.3333, 1.0, 0.2683], ["H", 0.1667, 0.1667, 0.2683], ["H", 0.3333, 0.5, 0.2683], ["H", 0.5, 0.8333, 0.2683], ["H", 0.6667, 0.6667, 0.2683], ["H", 0.6667, 0.1667, 0.2683], ["H", 0.8333, 0.5, 0.2683], ["H", 0.0, 0.8333, 0.2683], ["H", 1.0, 0.3333, 0.2683], ["O", 0.2159, 0.3678, 0.6665], ["O", 0.8922, 0.7288, 0.6679], ["O", 0.9324, 0.9357, 0.8087], ["O", 0.7547, 0.5069, 0.8694], ["Ga", 0.6097, 0.6592, 0.8468], ["Be", 0.5876, 0.4876, 0.6822], ["O", 0.8083, 0.0364, 0.7595], ["O", 0.0992, 0.2859, 0.7593], ["O", 0.2137, 0.8426, 0.7575], ["O", 0.6543, 0.6184, 0.9129], ["Ga", 0.9731, 0.1012, 0.7824], ["O", 0.4923, 0.3439, 0.9124], ["O", 0.5851, 0.2124, 0.8623], ["O", 0.1547, 0.918, 0.8263], ["O", 0.3513, 0.1675, 0.9608], ["O", 0.6867, 0.2307, 0.7607], ["O", 0.4745, 0.6753, 0.8234], ["Ga", 0.3242, 0.7828, 0.7753], ["Ga", 0.8612, 0.5074, 0.6836], ["Be", 0.3022, 0.6267, 0.8312], ["O", 0.0116, 0.5394, 0.7576], ["Be", 0.347, 0.1912, 0.8998], ["O", 0.3412, 0.1093, 0.6669], ["O", 0.9287, 0.7078, 0.9052], ["Ga", 0.1729, 0.1642, 0.9473], ["O", 0.3073, 0.1074, 0.7343], ["Be", 0.4078, 0.2901, 0.7927], ["Be", 0.3439, 0.962, 0.674], ["Be", 0.9713, 0.9048, 0.7334], ["Be", 0.9181, 0.6589, 0.9379], ["O", 0.334, 0.2144, 0.8644], ["O", 0.5751, 0.65, 0.7547], ["Ga", 0.2232, 0.4388, 0.7801], ["O", 0.3472, 0.9205, 0.7073], ["O", 0.4457, 0.3714, 0.6985], ["Be", 0.1635, 0.7726, 0.9352], ["Be", 0.9542, 0.3633, 0.8902], ["Be", 0.5636, 0.6903, 0.6844], ["Ga", 0.8653, 0.9563, 0.8752], ["Ga", 0.8716, 0.76, 0.7953], ["Be", 0.6118, 0.0145, 0.9449], ["O", 0.7705, 0.7672, 0.8664], ["O", 0.7876, 0.0628, 0.8627], ["O", 0.3612, 0.4913, 0.9148], ["O", 0.2563, 0.5857, 0.9588], ["O", 0.7883, 0.198, 0.6648], ["O", 0.8231, 0.4272, 0.8055], ["O", 0.6764, 0.0273, 0.7091], ["O", 0.6931, 0.6422, 0.8093], ["O", 0.3284, 0.6199, 0.7622], ["Ga", 0.4243, 0.1973, 0.7033], ["Be", 0.0902, 0.5218, 0.9433], ["Be", 0.0496, 0.9685, 0.8322], ["O", 0.4104, 0.0208, 0.8109], ["O", 0.0326, 0.6249, 0.7062], ["Be", 0.0137, 0.486, 0.7249], ["O", 0.6466, 0.3009, 0.9566], ["O", 0.0415, 0.639, 0.9478], ["Ga", 0.233, 0.482, 0.8894], ["Ga", 0.6985, 0.6015, 0.7396], ["Ga", 0.507, 0.0539, 0.8878], ["Ga", 0.494, 0.8947, 0.7162], ["O", 0.8203, 0.2552, 0.9051], ["O", 0.1959, 0.7745, 0.9018], ["O", 0.174, 0.8295, 0.6631], ["O", 0.7616, 0.1074, 0.9611], ["Be", 0.2118, 0.1051, 0.7594], ["Be", 0.8698, 0.2438, 0.6939], ["O", 0.2743, 0.7524, 0.8154], ["Be", 0.368, 0.8962, 0.8314], ["O", 0.4928, 0.4718, 0.8557], ["O", 0.0805, 0.8779, 0.7145], ["Ga", 0.8826, 0.4888, 0.8451], ["O", 0.6845, 0.8107, 0.6659], ["O", 0.674, 0.6316, 0.7006], ["O", 0.4818, 0.9966, 0.9607], ["O", 0.4023, 0.9041, 0.8639], ["O", 0.1978, 0.1586, 0.9088], ["Be", 0.0504, 0.7192, 0.8863], ["O", 0.999, 0.0284, 0.9611], ["Be", 0.3637, 0.4105, 0.6773], ["Be", 0.2473, 0.9441, 0.7284], ["Be", 0.5053, 0.4982, 0.9215], ["O", 0.8061, 0.6508, 0.9594], ["O", 0.044, 0.0338, 0.8612], ["Be", 0.1928, 0.4856, 0.6816], ["O", 0.214, 0.8914, 0.9577], ["O", 0.491, 0.5429, 0.6627], ["O", 0.5007, 0.9963, 0.6637], ["Be", 0.8483, 0.9678, 0.9447], ["Be", 0.8026, 0.0187, 0.7242], ["O", 0.1223, 0.4413, 0.7124], ["O", 0.5022, 0.5392, 0.9593], ["Be", 0.1024, 0.7569, 0.8246], ["O", 0.2561, 0.6316, 0.6661], ["Be", 0.9439, 0.5367, 0.7871], ["O", 0.6895, 0.4432, 0.6646], ["O", 0.9543, 0.1708, 0.7063], ["O", 0.9585, 0.3745, 0.8555], ["O", 0.0802, 0.4592, 0.9098], ["Be", 0.3577, 0.02, 0.9484], ["O", 0.1827, 0.4787, 0.8164], ["O", 0.033, 0.0028, 0.6666], ["O", 0.4763, 0.7191, 0.7087], ["O", 0.2714, 0.1477, 0.7914], ["O", 0.8605, 0.9137, 0.7105], ["Ga", 0.574, 0.1781, 0.8217], ["Be", 0.4545, 0.6603, 0.7403], ["Be", 0.2955, 0.7654, 0.8796], ["O", 0.6988, 0.4424, 0.7471], ["O", 0.5532, 0.3092, 0.8], ["Be", 0.7796, 0.6532, 0.891], ["Be", 0.1325, 0.6681, 0.6742], ["Be", 0.0686, 0.3448, 0.8352], ["Ga", 0.6673, 0.0661, 0.7724], ["O", 0.9918, 0.6895, 0.7981], ["Be", 0.0518, 0.8624, 0.6787], ["O", 0.8792, 0.7447, 0.7521], ["Ga", 0.5726, 0.3714, 0.8738], ["Be", 0.771, 0.09, 0.8978], ["Be", 0.2766, 0.0309, 0.8088], ["O", 0.7147, 0.8321, 0.9582], ["O", 0.6142, 0.0105, 0.9108], ["O", 0.8571, 0.3644, 0.7113], ["O", 0.9613, 0.4005, 0.9627], ["O", 0.0533, 0.0294, 0.7553], ["Be", 0.5009, 0.2518, 0.9391], ["Be", 0.1662, 0.1672, 0.8751], ["O", 0.1877, 0.3301, 0.8622], ["O", 0.6893, 0.1057, 0.813], ["Be", 0.7912, 0.7805, 0.6848], ["O", 0.0002, 0.528, 0.6588], ["O", 0.8561, 0.0169, 0.9126], ["O", 0.2927, 0.6365, 0.8662], ["Be", 0.0699, 0.2957, 0.7264], ["O", 0.3811, 0.414, 0.7875], ["Be", 0.9663, 0.044, 0.6914], ["Be", 0.6345, 0.111, 0.6834], ["Be", 0.7015, 0.3018, 0.7297], ["Ga", 0.0394, 0.7146, 0.7429], ["Ga", 0.5205, 0.5948, 0.7927], ["Be", 0.3261, 0.4924, 0.9487], ["Be", 0.69, 0.3587, 0.7793], ["Be", 0.8227, 0.1356, 0.8323], ["O", 0.9699, 0.2011, 0.816], ["Ga", 0.7997, 0.281, 0.944], ["O", 0.2151, 0.3342, 0.9621], ["O", 0.0338, 0.6677, 0.8534], ["O", 0.4096, 0.0969, 0.9152], ["O", 0.5022, 0.902, 0.7593], ["Be", 0.3391, 0.3518, 0.8562], ["O", 0.5952, 0.2109, 0.7037], ["Be", 0.682, 0.6753, 0.9462]]}, "definitions": "The barrier for holes is the channel's valence edge less the insulator's, and that for electrons is the insulator's conduction edge less the channel's. By our own rule, the glass's valence edge passes over one filled level for every 20 anions, which in oxides usually puts it 0.2 to 0.7 eV under the highest, and with nitrogen can put it further. Its conduction edge passes over up to as many empty levels that are spread over fewer than ten atoms.", "run_times": ["r²SCAN and HSE06 on the channel's crystal (4 atoms): 11 s on 16 vCPUs (Intel Xeon).", "melt, quench and vibrations of the glass with PET-MAD, 6 runs (142 atoms): 1,276 to 2,958 s each on 4 vCPUs (AMD EPYC, Intel Xeon).", "r²SCAN relaxation of the glass in the DFT code, 6 runs (142 atoms): 144 to 453 s each on 16 vCPUs (AMD EPYC).", "levels of the glass in the DFT code, once with HSE06 and twice with dielectric-dependent PBE0, 6 runs (142 atoms): 230 to 778 s each on 16 vCPUs (AMD EPYC, Intel Xeon).", "melt and quench of the insulator on the channel with PET-MAD, 10 runs (321 atoms): 664 to 4,198 s each on 16 vCPUs (AMD EPYC, Intel Xeon).", "r²SCAN relaxation of the stack in the DFT code, 10 runs (411 atoms): 294 to 459 s each on 16 vCPUs (AMD EPYC, Intel Xeon)."]}